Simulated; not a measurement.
{"formula": "Ca5Zn4", "space_group": "C2/m", "property": "orbital make-up of the electronic states", "method": {"name": "r²SCAN, with Löwdin's projections of the states", "program": "our DFT code", "known_error": "In our tests on 61 crystals, our DFT code and VASP agreed within 0.05 eV on a centre and 1 point on a share nine times in ten, but another choice of orbitals often changes a share by 10 to 60% of itself, and typically moves a centre by 0.1 eV, or by 0.3 for an early metal's d and 0.7 for a metal's p."}, "notes": ["Our DFT code projects the states on free atoms' orbitals, made orthogonal by Löwdin's method, and our own script averages over energy, so counts and shares are approximate.", "A shell's centre is the mean energy of the middle 80% of its filled states, over all its element's atoms, and its marks are the means around their 10% and 90% points. Its count includes its share of the bonds, so a formally empty shell has one too.", "In our tests against measurement (in arXiv:1505.05245 and arXiv:2007.11150), r²SCAN put the d states of Zn and Cd 1.6 to 3.2 eV too high.", "Energies are from the Fermi level, and states are counted down to −17 eV. A shell may have gaps between its marks, so its centre is a mean and needn't be a level. Weight in a distant band can pull a mark far out, and the centre too.", "Densities of states are of both spins, and are converged to about 5%, except beside narrow peaks and in dips. Those at the Fermi level are averaged over about 0.1 eV, so beside a steep edge they take in its tail.", "The empty d shell of Ca is projected on for the shares, and not for the counts.", "The d shell of Ca is wide enough to take in part of the neighbours' states, so its weight at the Fermi level can be too high."], "caution": "Some of these results are doubtful; see the notes after them.", "structure": {"cell": {"a": 11.011, "b": 4.602, "c": 10.509, "beta": 110.42}, "sites": [["Ca", "2a", 0, 0, 0], ["Ca", "4i", 0.1086, 0, 0.3953], ["Ca", "4i", 0.2449, 0, 0.8222], ["Zn", "4i", 0.4019, 0, 0.39], ["Zn", "4i", 0.4488, 0, 0.1706]], "relaxed_in": "r²SCAN", "starting_structure": "a calculated one from the Alexandria database"}, "values": {"filled_shells": {"Zn 3d": {"electrons_per_atom": 10.0, "centre_eV": -7.31, "lower_mark_eV": -7.7, "upper_mark_eV": -7.0}}, "states_at_the_fermi_level_per_eV_per_atom": 0.77, "mean_states_per_eV_per_atom_in_ranges_from_the_fermi_level": {"−1.5 to 0 eV": 0.54, "−0.3 to 0 eV": 0.65, "0 to 0.3 eV": 0.8, "0 to 1.5 eV": 0.83}, "shares_at_the_fermi_level_percent": {"Ca 3d": 53, "the rest": 47}, "states_at_the_fermi_level_per_eV_per_atom_of_its_element": {"Ca 3d": 0.74, "Zn 3d": 0.006}}, "ground_state": {"method": "r²SCAN", "program": "our DFT code", "energy_above_hull_meV_per_atom": 23, "magnetic_order": "none"}, "notes_on_the_results": {"notes": ["Within 1.5 eV of the Fermi level the density of states, per eV and atom and averaged over about 0.1 eV, is highest (1.01) at +0.90 eV. Within 1.5 eV of the Fermi level it is lowest (0.36) at −1.35 eV.", "The rest of the states lies in shells that aren't named, such as most elements' outer s, or in no orbital, as between the atoms. At the Fermi level it is so large that the named shells are a poor description. Most metals' empty p shells aren't projected on, so their neighbours' counts and shares take in part of that weight."]}, "run_times": {"this_property": ["Our DFT code, r²SCAN single point with density of states, 2 runs (9 atoms, 9×9×9 k-mesh, 16×16×16 k-mesh for the density of states): 62 to 98 s each on 16 vCPUs (AMD EPYC).", "Of these, the runs added for the analysis of the shells (methods run: r²SCAN) used 17 vCPU-minutes.", "Of these, the runs added for the analysis of the Fermi level (methods run: r²SCAN) used 26 vCPU-minutes.", "A calculation may also rest on runs that weren't added for it."]}}